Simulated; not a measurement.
{"formula": "CsLaTeBr2", "space_group": "Cmcm", "property": "electric field gradients and quadrupole couplings", "method": {"name": "r²SCAN+rVV10", "program": "dft", "known_error": "In our tests on 74 crystals, 83 quadrupole couplings of various elements lay typically 10% from the measured ones, and within 25% four times in five, though small ones can be far off."}, "notes": ["The gradients are for atoms at rest. Vzz is the tensor's principal value of largest size. A coupling is the size of eQVzz/h, for the isotope's tabulated quadrupole moment Q (Stone, IAEA, INDC(NDS)-0833, 2021).", "Spin–orbit coupling is left out, which can move the gradients at and beside Te. In our tests it moved some heavy elements' by next to nothing, and Bi's in Bi₂Se₃ by over half.", "The remaining notes are on the crystal's structure and ground state.", "The gap in r²SCAN+rVV10 is typically 20 to 30% too narrow, by our tests.", "With spin–orbit coupling a gap in r²SCAN+rVV10 is usually too narrow, so it needn't be nearer the real one than the gap without."], "structure": {"cell": {"a": 4.606, "b": 19.651, "c": 9.191}, "sites": [["Cs", "4c", 0, 0.291, 0.25], ["La", "4a", 0, 0, 0], ["Te", "4c", 0, 0.4939, 0.25], ["Br", "8f", 0, 0.1477, 0.014]], "relaxed_in": "r²SCAN+rVV10", "starting_structure": "a calculated one from the Alexandria database"}, "values": {"sites": {"Cs": {"Vzz_1e21_V_per_m2": 5.68, "asymmetry": 0.33, "isotope": "133Cs", "quadrupole_coupling_size_MHz": 0.471, "highest_NQR_line_MHz": 0.1}, "La": {"Vzz_1e21_V_per_m2": -10.2, "asymmetry": 0.01, "isotope": "139La", "quadrupole_coupling_size_MHz": 51.0, "highest_NQR_line_MHz": 10.9}, "Te": {"Vzz_1e21_V_per_m2": -13.7, "asymmetry": 0.03}, "Br": {"Vzz_1e21_V_per_m2": 5.69, "asymmetry": 0.16, "Vzz_axis": "along b (towards a neighbouring La)", "isotope": "79Br", "quadrupole_coupling_size_MHz": 42.4, "highest_NQR_line_MHz": 21.3}}}, "ground_state": {"method": "r²SCAN+rVV10", "program": "dft", "energy_above_hull_meV_per_atom": 87, "magnetic_order": "none"}, "notes_on_the_results": {"notes": ["By Löwdin's projections, Br's p orbital along the axis of Vzz holds 1.74 electrons, and the two across it 1.83 each on average. These counts move charge from anions to cations, so they compare only between sites with like neighbours, and to about 0.03 electron. In our tests an imbalance of under 0.2 electron followed the gradient poorly."]}, "run_times": {"this_property": ["r²SCAN+rVV10 single point with electric field gradients (10 atoms, 108 k-points): 18 s on 4 vCPUs (AMD EPYC).", "r²SCAN+rVV10 single point (10 atoms, 108 k-points): 21 s on 4 vCPUs (AMD EPYC).", "Together these used 2.6 vCPU-minutes."]}}